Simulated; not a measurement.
{"formula": "C10H14BrN3O2", "space_group": "Cc", "property": "refractive index and optical absorption", "method": {"name": "r²SCAN+rVV10 by independent particles, moved to HSE06's gap, without excitons, local fields, phonons or spin–orbit coupling", "program": "dft", "known_error": "In our tests on three crystals of molecules or rare-gas atoms the refractive index was 6 to 9% too high, partly because their relaxed cells are denser than the measured ones."}, "notes": ["Local fields, which are strong in a molecule or a molecular ion, would lower the index most along its bonds, and can halve the birefringence, though they hardly changed a carbonate's.", "The onsets rest on HSE06's gap, which is too narrow in such crystals, and leave out excitons, which lower a real edge and so take back much of that error, or reverse it. In our two tests, that gap lay 0.3 and 0.4 eV above the measured edge of absorption.", "Coordinates of k are in the reciprocal axes of the conventional cell.", "The remaining notes are on the crystal's structure and ground state.", "In a crystal of molecules, the gap in r²SCAN+rVV10 was typically 35 to 45% narrower than by G₀W₀ in our tests."], "values": {"refractive_index_at_long_wavelengths": 1.8, "electronic_permittivity": 3.25, "refractive_index_at_589_nm": 1.87, "refractive_index_at_589_nm_by_polarisation": {"at 38° from c": 1.57, "along b": 1.88, "at 19° from a": 2.13}, "birefringence_at_long_wavelengths": 0.458, "birefringence_at_589_nm": 0.556, "abbe_number": 14, "onset_of_direct_absorption_at_1_per_μm_eV": 3.61, "onset_above_band_gap_eV": 0.05, "onset_of_direct_absorption_at_10_per_μm_eV": 3.68, "direct_absorption_at_589_nm_per_μm": 0, "efficiency_of_an_ideal_solar_cell_0.5_μm_thick_by_direct_absorption_percent": 0.9}, "structure": {"cell": {"a": 9.477, "b": 15.88, "c": 8.057, "beta": 108.61}, "sites": [["C", "4a", 0, 0.0003, 0], ["C", "4a", 0.004, 0.0881, 0.4954], ["C", "4a", 0.0653, 0.4957, 0.1953], ["C", "4a", 0.2841, 0.4944, 0.0933], ["C", "4a", 0.3474, 0.0772, 0.7991], ["C", "4a", 0.3535, 0.0104, 0.2911], ["C", "4a", 0.3916, 0.4584, 0.5478], ["C", "4a", 0.3967, 0.3682, 0.0394], ["C", "4a", 0.4535, 0.1234, 0.754], ["C", "4a", 0.4635, 0.0482, 0.2386], ["H", "4a", 0.0825, 0.0377, 0.9659], ["H", "4a", 0.0895, 0.1214, 0.4596], ["H", "4a", 0.1559, 0.2626, 0.7179], ["H", "4a", 0.1749, 0.4019, 0.6354], ["H", "4a", 0.1953, 0.2612, 0.5395], ["H", "4a", 0.211, 0.2152, 0.2687], ["H", "4a", 0.2073, 0.3779, 0.1199], ["H", "4a", 0.2638, 0.1092, 0.8414], ["H", "4a", 0.2746, 0.0499, 0.3274], ["H", "4a", 0.3635, 0.2236, 0.4152], ["H", "4a", 0.3879, 0.3903, 0.5514], ["H", "4a", 0.3888, 0.3003, 0.0397], ["H", "4a", 0.4542, 0.1917, 0.7584], ["H", "4a", 0.472, 0.1161, 0.2309], ["O", "4a", 0.1582, 0.2961, 0.6177], ["O", "4a", 0.2599, 0.2069, 0.3943], ["N", "4a", 0.0611, 0.4119, 0.2032], ["N", "4a", 0.1766, 0.4672, 0.6425], ["N", "4a", 0.2906, 0.4094, 0.0864], ["Br", "4a", 0.0991, 0.2206, 0.9699]], "relaxed_in": "r²SCAN+rVV10", "starting_structure": "a measured one from the Crystallography Open Database"}, "ground_state": {"method": "r²SCAN+rVV10", "program": "dft", "energy_above_hull_meV_per_atom": 155, "magnetic_order": "none"}, "notes_on_the_results": {"notes": ["Every transition is moved up by 0.70 eV, which makes the least direct gap 3.61 eV, as in HSE06. The band gap in HSE06 is 3.56 eV, and without phonons nothing is absorbed between the two.", "The transition across r²SCAN+rVV10's least direct gap, at the zone-boundary point k = (0, 1, 0), is weak: its Kane energy 2|p|²/m is 0.14 eV, as a mean over polarisations. The first transition at that point whose mean Kane energy is 1 eV or more lies 0.57 eV higher. But absorption is strong just above that gap, so the transition across the least direct gap doesn't describe the edge.", "Some polarisation reaches 1 per μm at 3.61 eV, and at 3.70 eV all of them do, a spread of 0.10 eV. The first polarisation lies along b and the last at 36° from c, 90° apart.", "Up to 11 eV, the mean ε₂, smoothed by 0.1 eV, has 6 peaks, of which the lowest in energy and the most prominent are 3.0 at 3.8 eV, 2.6 at 4.5 eV, 2.7 at 6.4 eV and 1.5 at 8.5 eV.", "The remaining notes are on the crystal's structure and ground state.", "Its volume ends 5% smaller than in the measured structure from which it began. The calculation leaves out thermal and zero-point expansion."]}, "run_times": {"this_property": ["HSE06 single point with band energies (60 atoms, 3×3×3 k-mesh, bands at 5 k-points): 56 s on 32 vCPUs (Intel Xeon).", "r²SCAN+rVV10 single point with independent-particle optics (60 atoms, 30 k-points, 230 bands, k·p interpolation between the k-points): 38 s on 16 vCPUs (AMD EPYC).", "r²SCAN+rVV10 single point with independent-particle optics (60 atoms, 30 k-points, 1 k-point for the optics, 83 empty bands): 55 s on 16 vCPUs (Intel Xeon).", "Together these used 55 vCPU-minutes."]}}